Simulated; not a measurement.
{"fragment": "CoCl2", "formula": "CoCl2", "covered_by": "Al*, 13 in the cell, or 14.3 a nm²", "face": "CoAl(110)", "about": "Part of a network of reactions for the thermal atomic layer deposition of CoAl on itself. The slab was cut from the crystal at rev-vdW-DF2's lattice (a = 2.839 Å), and is 6.2 Å thick, with its lowest 50% of atoms held and Al and Co outermost. It's the face that NiAl and RhAl have lowest in rev-vdW-DF2, and its surface energy is 5% above that of CoAl's own lowest, (210), at the middle of the film's range of chemical potentials. In rev-vdW-DF2's tests of this slab with Cl, CO and an adatom, a finer k-mesh than the energies' moved an energy of adsorption by up to 0.02 eV (0.8%), a wider cell (where the site was the same) by 0.006 eV (0.3%), and more held layers by 0.04 eV (1.9%), where the percentages are of those energies' mean size. The clean slab has no moment in rev-vdW-DF2, but r²SCAN+rVV10 has a magnetic state that is 41 meV an atom lower, which isn't used.", "method": "Plane-wave PAW DFT in our DFT code. rev-vdW-DF2 made the structures and vibrations, from starts that learned potentials proposed, and r²SCAN+rVV10, optB88-vdW and RPBE are single points on those structures. optB88-vdW is close kin to rev-vdW-DF2, so their agreement shows little. RPBE has no dispersion, so it binds large fragments too weakly, to the slab and to each other. A star marks what is adsorbed. Energies are electronic, with no zero-point energy unless they say so. PET-MAD ran with D3 dispersion. The slab is Al32Co32, with its lowest 32 atoms held, in a cell of 0.91 nm² by 25 Å, with a dipole correction. Its k-mesh is 2×2 shifted for structures and 3×3 shifted for energies, which are extrapolated from a Gaussian smearing of 0.2 eV. Each energy had a search for lower electronic states. rev-vdW-DF2's also tested for a magnet, and the other methods have spin only where it found one. In a bond or a structure the slab's atoms are marked (s) and the layer's (l), and z is from the slab's highest atom under the layer alone. Atoms count as bonded within 1.22 times the sum of their covalent radii plus 0.1 Å, and hollows of different stacking aren't told apart. Wavenumbers are with the slab held still, so by the reduced mass the stretch of a bond to one of its atoms is too low, by up to about half where that atom is much the lighter. The layer is held still too, so the stretch of a heavy atom's bond to one of its light atoms can be several times too low. The layer serves as the surface. Its atoms stay near their places in the lowest arrangement found in which all touch the slab, and none of the slab's moves by over about 1.8 Å. Each energy is taken against that layer alone. Whatever the equation names is added to the whole layer. Whether such a layer would form, or last at a process's temperature, isn't tested here.", "the_layer_alone_in_rev-vdW-DF2": {"copies_by_their_bonds": {"Al to 2 Al and 2 Co": 8, "Al to 2 Al": 3, "no bond to the slab": 2}, "contacts_of_bonding_length_between_copies": {"Al–Al": 30}}, "known_errors": ["Against 9 binding energies of H, O and small molecules on Ru, Rh and Ir, derived from measurements, the mean absolute error was 0.33 eV (29% of the mean size) in rev-vdW-DF2, 0.49 (43%) in r²SCAN+rVV10, 0.33 (29%) in optB88-vdW and 0.29 (25%) in RPBE. In rev-vdW-DF2, all of them were too strong. RPBE's error is mostly that of NH₃ and two alkanes, which it binds too weakly or not at all. In rev-vdW-DF2, 7 differences between them of over 0.2 eV (0.61 on average) were 25% off, and 100% had the right sign. So rev-vdW-DF2 missed our pass mark (0.2 eV and 25%, with differences under 50% off and 85% right in sign). Trends between faces are barely tested. No measured case had a halogen, a precursor or a large ligand, or was on Mo or a compound.", "In all 26 whole reactions that were checked against tabulated enthalpies (of metal halides, carbonyls and RuO₄), all four methods put the way from the gaseous precursor to the film too far uphill, by a mean 1.6 to 1.9 eV a molecule (47% to 57% of the mean size). Their spread doesn't show this error, and how it's shared among the steps is unknown.", "That check is of clean faces. Among spectators only two values were checked, water's binding among O on Ru and CO's barrier to burning among O on Rh (with 0.44 of a layer, against the measured 0.5), and the mean absolute error was 0.18 eV (20% of the mean size) in rev-vdW-DF2, 0.33 (37%) in r²SCAN+rVV10, 0.18 (21%) in optB88-vdW and 0.27 (30%) in RPBE. These are too few for a pass.", "A lower arrangement may exist. A fragment that is no step's reactant has seldom had such a start.", "Of 161 random states and tops on covered faces, a search twice as long from another seed found one lower by over 0.1 eV for 29 (18%), by 1.12 eV at most, and only a higher one for 25. It found one for 1 of the 2 that had none.", "In 14 random cases with no spin in the narrower cells, VASP's r²SCAN+rVV10 gave the saddles' heights over their two ends within 0.008 eV of this program's on average (1.0% of their mean size), and 0.04 eV at worst."], "search": "The learned potential PET-MAD relaxed 112 starts, and then 64 changes to the lowest. The starts brought the free molecule down onto the layer, and as that could bond its centre to the surface, 48 more were docked. Another learned potential relaxed the lowest again, with more starts. DFT relaxed 3 of the proposed structures.", "reaction": "CoCl2(g) → CoCl2*", "its_energy_eV": {"covered": {"rev-vdW-DF2": -4.58, "r²SCAN+rVV10": -3.81, "optB88-vdW": -4.62, "RPBE": -3.6, "range": "1.02 eV, 25% of their mean size (0.81 eV without RPBE)", "signs": "agree"}}, "in_rev-vdW-DF2": {"bonded": "Co to 5 Al; Cl to 1 Al (×2)", "bonds_to_the_slab_Å": {"Co1–Al(l)": [2.29, 2.3, 2.4, 2.53, 2.97], "Cl2–Al(l)": [2.23], "Cl3–Al(l)": [2.26]}, "own_bonds_Å": {"Co1–Cl2": 2.37, "Co1–Cl3": 2.38}, "bader_charge_e": -3.16, "bader_charges_e": {"Co1": -1.69, "Cl2": -0.73, "Cl3": -0.74}, "work_function_eV": {"the_layer_alone": 4.09, "with_it": 4.88}, "structure_Å": "Co1 0.00 0.00 3.89; Cl2 1.12 -1.30 5.52; Cl3 -0.08 1.95 5.25; Al(l) -0.08 2.89 3.20; Al(l) 1.67 -1.64 3.39; Al(l) -1.83 0.74 2.69; Al(l) 0.92 0.65 1.89; Al(l) -0.70 -1.60 2.05"}, "notes": ["So that value says nothing of the layer's effect, and isn't given."], "doubts": ["Some of these results are doubtful; see the notes after them."], "notes_on_the_results": {"doubts": ["In rev-vdW-DF2 1 of 3 starts of CoCl2* didn't stay as they were. The lowest of those became Co* + 2 Cl*, 1.66 eV below the given state, which may be short-lived.", "On PET-MAD 36 of 112 starts of CoCl2* broke up, so it may split as it lands. Its state is only the lowest that stayed whole."]}, "run_times": ["a search for a fragment's layers with the learned potential PET-MAD (84 atoms): 1,540 s on 16 vCPUs (AMD EPYC).", "anneals by molecular dynamics, and relaxations with a learned potential, and not DFT (77 atoms): 107 s on one shared H100.", "relaxations with a learned potential, and not DFT, 2 runs (77 to 80 atoms): 1 to 23 s each on one shared H100.", "rev-vdW-DF2 relaxation of a slab in our DFT code, 8 runs (77 to 80 atoms): 40 to 966 s each on 16 vCPUs (AMD EPYC, Intel Xeon).", "rev-vdW-DF2 single point on a slab in our DFT code, with a search for lower electronic states, 5 runs (77 to 80 atoms): 25 to 886 s each on 16 vCPUs (AMD EPYC, Intel Xeon).", "a search for a fragment's poses with the learned potential PET-MAD (80 atoms): 626 s on 16 vCPUs (AMD EPYC).", "r²SCAN+rVV10 single point on a slab in our DFT code, with a search for lower electronic states, 2 runs (77 to 80 atoms): 103 to 115 s each on 16 vCPUs (AMD EPYC).", "optB88-vdW single point on a slab in our DFT code, with a search for lower electronic states, 2 runs (77 to 80 atoms): 29 to 34 s each on 16 vCPUs (AMD EPYC).", "RPBE single point on a slab in our DFT code, with a search for lower electronic states, 2 runs (77 to 80 atoms): 24 to 29 s each on 16 vCPUs (AMD EPYC).", "rev-vdW-DF2 force constants of an adsorbate by finite differences in our DFT code (80 atoms): 146 s on 16 vCPUs (AMD EPYC)."]}